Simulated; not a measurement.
{"formula": "ZnRhF5", "space_group": "C2/c", "property": "point defect", "of": {"defect": "F vacancy", "site": ["F", "4e", 0, 0.1179, 0.25]}, "method": {"name": "r²SCAN supercell at one k-point, searched from several starting structures in PBEsol, corrected for its size, and set against HSE06's band edges", "program": "VASP 6.6.1, with our DFT code for the band edges and the permittivity, our DFT code for the search for higher spins, and pydefect 0.10.1 for the correction", "known_error": "Seven anion vacancies' levels were 0.6 eV from measured ones on average; formation energies were 0.5 eV off for Schottky and Frenkel pairs, nearly all in halides, and a like calculation of neutral oxygen vacancies was 0.8 eV off."}, "notes": ["The remaining notes are on the crystal's structure and ground state.", "In our tests on compounds of Rh, Ir, Pd, Pt or Au with oxygen or a halogen, the gap in r²SCAN was typically 30 to 50% narrower than HSE06's, which may itself be too wide."], "caution": "Some of these results are doubtful; see the notes after them.", "values": {"host_band_gap_eV": 3.23, "stable_charges": null, "transition_levels": [{"charges": "+1/0", "above_valence_band_eV": null, "below_conduction_band_eV": null}, {"charges": "0/-1", "above_valence_band_eV": null, "below_conduction_band_eV": null}], "formation_energy_with_fermi_level_at_valence_band_top_eV": {"+1": null, "0": 1.27, "-1": 3.33}, "formation_energy_with_fermi_level_in_mid_gap_eV": 1.27, "growth_for_these_energies": {"favours_the_defect": "most", "chemical_potentials_from_elements_at_0_K_eV": {"F": -2.42}, "in_equilibrium_with": ["the phases into which the crystal would decompose, in its place", "elemental Rh", "solid RhF₃ from the Materials Project"]}, "opposite_growth": {"chemical_potentials_from_elements_at_0_K_eV": {"F": -1.35}, "in_equilibrium_with": ["the phases into which the crystal would decompose, in its place", "solid RhF₃ from the Materials Project", "solid ZnF₂ from the Materials Project", "solid ZnRhF₆ from the Materials Project"], "adds_to_formation_energy_eV": 1.06}, "unpaired_electrons": {"+1": null, "0": 1, "-1": 0}}, "structure": {"cell": {"a": 8.333, "b": 6.293, "c": 7.351, "beta": 114.21}, "sites": [["Zn", "4e", 0, 0.4811, 0.25], ["Rh", "4a", 0, 0, 0], ["F", "4e", 0, 0.1179, 0.25], ["F", "8f", -0.035, 0.3059, 0.5337], ["F", "8f", 0.2482, 0.5662, 0.8546]], "relaxed_in": "r²SCAN", "starting_structure": "a calculated one from the Alexandria database"}, "ground_state": {"method": "r²SCAN", "program": "our DFT code", "energy_above_hull_meV_per_atom": 71, "magnetic_order": "none"}, "notes_on_the_results": {"notes": ["Charges from +1 to −1 were calculated, in a supercell of 70 atoms whose images lie 9.7 Å apart. There, at one mean-value k-point, away from Γ, VASP relaxed eight defect structures with PBEsol, and then, with r²SCAN, the best at each charge that the defect held. A relaxation stops, often at its first step in the second functional, once it is predicted to gain under 4 meV more in the first or 8 meV in the second, and that gain is counted. One that runs out of steps may have up to 50 meV left. The size correction (after Kumagai and Oba) uses a static permittivity of 5.1 to 12.5 by axis. Of three sites it is on the one that is lowest at a charge of +1, by 0.16 and 0.17 eV in PBEsol. Its other charges were started only there, and on another site its levels may differ.", "Aligned by the mean electrostatic potential, HSE06's valence-band top lies 1.28 eV below r²SCAN's, and its conduction-band bottom 0.65 eV above r²SCAN's, whose gap is 1.29 eV with the supercell's settings. Unless it is said below, a deep level stays put while those edges move, so its depth changes by that edge's shift.", "At a charge of +1, its 2 nearest Rh (at first 1.98 Å away) move about 0.5 Å inwards, and its nearest Zn (at first 2.29 Å away) moves about 0.1 Å outwards. At a charge of 0, with one unpaired electron and 84% of the atoms' spin on two Rh, its 2 nearest Rh (at first 1.98 Å away) move about 0.5 Å inwards, and its nearest Zn (at first 2.29 Å away) moves about 0.1 Å outwards. At a charge of −1, its 2 nearest Rh (at first 1.98 Å away) move about 0.45 Å inwards, and its nearest Zn (at first 2.29 Å away) moves by under 0.05 Å on average.", "These energies put the crystal 71 meV per atom above its competing phases of other formulas, so it is taken as level with them, which narrows the chemical potentials' range or fixes them.", "Where a closed shell's last filled and first empty orbitals lay close in energy and were at least partly localised, our DFT code relaxed it in r²SCAN both without spin and as a triplet. For the charge of +1, where they lay 0.01 eV apart, the triplet puts a hole into the valence band, and so isn't counted as a state of the defect; its total energy is 0.30 eV lower than the closed shell's. With the true, wider gap the defect might hold such a triplet, so the spin at +1 is unsure in r²SCAN. For the charge of −1, where they lay 0.52 eV apart, the triplet lies 0.47 eV higher than the closed shell. No state with opposed spins and no net moment was sought.", "For the charge of +1 the higher spin is passed over only for how its spread carriers are counted. With the true, wider gap the defect might hold them otherwise than in r²SCAN, and that spin might then be the lower. So the energy at a charge of +1 turns on that, and isn't settled. That leaves the list of stable charges and the level (+1/0) unsettled.", "The following capture's numbers are only for information, and aren't settled, since its level isn't. At a charge of −1 the defect can capture a hole from the valence-band top, which frees 2.05 eV. The energy that the atoms then give to phonons is uncertain, since before they move the captured carrier may lie partly in a band, so it isn't given, and nor is what follows from it. Any error in HSE06's gap passes into these energies. The hole is taken from its band's edge, though by this method it first traps itself in this crystal, by 0.76 eV, which would lower the zero-phonon line by as much.", "This method gives each carrier all of its band edge's move from r²SCAN to HSE06, or none of it, though a carrier may really take a part. Carriers that several atoms near the defect share are given none, which may leave the calculated state too low at a charge of +1 and 0. So the energy at a charge of +1 turns on that, and isn't settled. That leaves the list of stable charges and the levels (+1/0) and (0/−1) unsettled.", "These numbers aren't settled, and are only for information. The charges that came out stable are +1, 0 and −1. With the Fermi level at the valence-band top, the formation energy came out at 0.46 eV at a charge of +1. Counted from the valence-band top, the runs put the level (+1/0) at 0.81 eV and the level (0/−1) at 2.05 eV.", "F₂ is taken as no richer than at 1000 K and 1 bar, and all else is at 0 K. No growth is in equilibrium with so unstable a crystal. Its own atoms' chemical potentials are on average 0.07 eV higher than those that are used, and one element's may be many times that, which would shift the formation energies, but not the levels.", "By this method, the last hole at a charge of +1 is bound hardly more deeply, if at all, than one that traps itself in the perfect crystal, which gains 0.76 eV with its self-interaction avoided. So it may belong or pass to the host, and that charge may not be stable. In such a compound of Rh, HSE06's gap may be too wide as well as too narrow, and the levels' depths err with it. The edges' error also passes into the formation energies of charged states, and of those with a shallow or localised carrier.", "The remaining notes are on the crystal's structure and ground state.", "The crystal's relaxation moved far from the starting structure."]}, "run_times": {"this_property": ["Our DFT code, r²SCAN single point (14 atoms, 63 k-points): 5 s on 4 vCPUs (AMD EPYC).", "Our DFT code, HSE06 single point with band energies (14 atoms, 98 k-points, bands at 2 k-points): 72 s on 16 vCPUs (Intel Xeon).", "Our DFT code, r²SCAN single point with band energies (14 atoms, 128 k-points, bands at 4 k-points): 7 s on 4 vCPUs (AMD EPYC).", "Our DFT code, r²SCAN DFPT Γ-point phonons, permittivity and Born charges with their ground state (14 atoms, 147 k-points, further k-points of its own for the field's response): 86 s on 16 vCPUs (Intel Xeon).", "pydefect, finite-size charge corrections, 11 runs: 2 to 4 s each on 4 vCPUs, summing to 27 s.", "Our DFT code, r²SCAN relaxation of a supercell's atoms, to compare its spins, 4 runs (69 atoms, 1 k-point): from 48 s (2 steps) to 4.6 min (spin-polarised, 5 steps) on 4 vCPUs (Intel Xeon), summing to 9.2 min.", "Its runs, timed or not, include those on the perfect crystal, and any on an element, but not those behind its hull of competing phases."]}}